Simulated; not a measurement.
{"formula": "GaHSe", "space_group": "Cm", "property": "relaxed structure and formation energy", "method": {"name": "r²SCAN+rVV10", "program": "dft", "known_error": "On layered crystals in our tests, it missed measured formation enthalpies by 0.08 eV per atom and volumes by 1.9% on average. Its competing phases and elements may have used any of our builds. Put on one zero, their energies agreed within 0.13 meV per atom in nine of ten, but about one magnetic run in fifty ended in another state."}, "notes": ["A learned potential took the relaxation's first steps, and DFT finished it. No distortion of lower symmetry was looked for, except any that an order of spins or orbitals brings, so the crystal may be unstable against one.", "The hull is built from a list of measured and predicted phases of these elements, in the same method. Most of those were relaxed by a learned potential and then loosely by DFT, which in a few left the potential's cell as it was.", "The formation energy leaves out zero-point energy, which matters with so much hydrogen.", "A label such as Ga1 counts that element's sites, in the structure's order.", "The formation energy is relative to α-Ga, H₂ molecules and trigonal Se.", "The gap in r²SCAN+rVV10 is typically 20 to 30% too narrow, by our tests."], "values": {"formation_energy_eV_per_atom": -0.439, "energy_above_hull_meV_per_atom": 13, "cohesive_energy_eV_per_atom": 3.13, "band_gap_eV": 2.4, "gap_is_direct": false, "least_direct_gap_eV": 2.44, "density_g_per_cm3": 3.9, "volume_Å3_per_atom": 21.23, "magnetic_order": "none", "dimensions_of_bonding": 2, "is_polar": true, "nearest_neighbours_Å": {"H–H": 0.74, "Ga–Ga": 2.43, "Ga–Se": 2.46}, "neighbours": {"Ga1": "1 Ga at 2.43 Å and 3 Se at 2.46 Å [GaSe₃, with angles of 100°]", "Ga2": "1 Ga at 2.43 Å and 3 Se at 2.46 Å [GaSe₃, with angles of 100°]", "H1": "1 H at 0.74 Å", "H2": "1 H at 0.74 Å", "Se1": "3 Ga at 2.46 Å", "Se2": "3 Ga at 2.46 Å"}, "lowest_mixture_of_other_formulas": [{"formula": "GaSe", "space_group": "R3m", "share_of_atoms": 0.667, "formation_energy_eV_per_atom": -0.676, "structure_is_from": "the Materials Project"}, {"formula": "H2", "space_group": "I4/mmm", "share_of_atoms": 0.333, "formation_energy_eV_per_atom": -0.004, "structure_is_from": "the Materials Project"}], "energy_above_that_mixture_meV_per_atom": 13}, "structure": {"cell": {"a": 6.495, "b": 3.749, "c": 10.462, "beta": 90.42}, "sites": [["Ga", "2a", 0, 0, 0], ["Ga", "2a", 0.0027, 0, 0.2324], ["H", "2a", 0.0464, 0, 0.6291], ["H", "2a", 0.9396, 0, 0.6027], ["Se", "2a", 0.6655, 0, 0.8891], ["Se", "2a", 0.6707, 0, 0.3432]], "relaxed_in": "r²SCAN+rVV10", "before_relaxation": {"source": "a calculated one from the Open Quantum Materials Database", "space_group": "P1", "cell": {"a": 3.798, "b": 3.798, "c": 11.032, "alpha": 89.03, "beta": 89.17, "gamma": 60.01}, "sites": [["Ga", "1a", 0, 0, 0], ["Ga", "1a", 0.0046, 0.0077, 0.7769], ["H", "1a", 0.0179, 0.0555, 0.3679], ["H", "1a", 0.9516, 0.9442, 0.4108], ["Se", "1a", 0.6643, 0.6628, 0.1063], ["Se", "1a", 0.6739, 0.6783, 0.6706]]}}, "notes_on_the_results": {"notes": ["The crystal's relaxation began in space group P1 with 6 atoms in the primitive cell, and ended within 0.03 Å of the higher symmetry of space group Cm.", "Through its 3 Se, each Ga shares corners with 6 Ga (Ga–Se–Ga 100°).", "The strongest bonds, judged by their lengths, form layers and separate H₂ groups, and the shortest contact between those is H–H at 3.18 Å. That joins two of one kind of part, and not parts of different kinds.", "No other structure of this formula was found to lie lower.", "No moments survive from a start with parallel spins.", "The band gap is indirect, from a point near k = (0.02, 0.09, 0) to a point near k = (1, 0, 0.26). The least direct gap lies at Γ. Here k is in the reciprocal axes of the conventional cell."]}, "run_times": {"relaxation_and_ground_state": ["The learned potential PET-MAD, first guess at the structure, which DFT may not use (6 atoms): 13 s on 4 vCPUs (AMD EPYC).", "r²SCAN+rVV10 single point (6 atoms, 72 k-points, spin-polarised): 13 s on 4 vCPUs (AMD EPYC).", "r²SCAN+rVV10 relaxation, 2 runs (6 atoms): 16 s (300 k-points, 6 steps) and 19 s (72 k-points, 14 steps) on 16 vCPUs (AMD EPYC).", "r²SCAN+rVV10 single point with band energies (6 atoms, 72 k-points, bands at 248 k-points): 10 s on 16 vCPUs (AMD EPYC).", "r²SCAN+rVV10 single point with band energies, 3 runs (6 atoms, 72 k-points): from 8 s (bands at 38 k-points) to 10 s (bands at 15 k-points) on 4 vCPUs (AMD EPYC), summing to 28 s.", "Together these used 16 vCPU-minutes."]}}